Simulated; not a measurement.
{"formula": "Mg5SeS4", "space_group": "I4/mmm", "property": "relaxed structure and formation energy", "method": {"name": "r²SCAN", "program": "dft", "known_error": "On compounds other than oxides and halides in our tests, it missed measured formation enthalpies by 0.06 eV per atom and volumes by 1.6% on average. Its competing phases and elements may have used any of our builds. Put on one zero, their energies agreed within 0.13 meV per atom in nine of ten, but about one magnetic run in fifty ended in another state."}, "notes": ["A learned potential took the relaxation's first steps, and DFT finished it. No distortion of lower symmetry was looked for, except any that an order of spins or orbitals brings, so the crystal may be unstable against one.", "The hull is built from a list of measured and predicted phases of these elements, in the same method. Most of those were relaxed by a learned potential and then loosely by DFT, which in a few left the potential's cell as it was.", "A label such as Mg1 counts that element's sites, in the structure's order.", "The formation energy is relative to hcp Mg, trigonal Se and orthorhombic S₈.", "Our list of phases has no other structure of this formula, so none was compared.", "The gap in r²SCAN is typically 20 to 30% too narrow, by our tests."], "structure": {"cell": {"a": 3.722, "c": 26.274}, "sites": [["Mg", "2a", 0, 0, 0], ["Mg", "4e", 0, 0, 0.2003], ["Mg", "4e", 0, 0, 0.3964], ["Se", "2b", 0, 0, 0.5], ["S", "4e", 0, 0, 0.1018], ["S", "4e", 0, 0, 0.2989]], "relaxed_in": "r²SCAN", "before_relaxation": {"source": "a calculated one from the Alexandria database", "space_group": "I4/mmm", "cell": {"a": 3.742, "c": 26.395}, "sites": [["Mg", "2a", 0, 0, 0], ["Mg", "4e", 0, 0, 0.2002], ["Mg", "4e", 0, 0, 0.3963], ["Se", "2b", 0, 0, 0.5], ["S", "4e", 0, 0, 0.1018], ["S", "4e", 0, 0, 0.2988]]}}, "values": {"formation_energy_eV_per_atom": -1.623, "energy_above_hull_meV_per_atom": 13, "cohesive_energy_eV_per_atom": 3.91, "band_gap_eV": 3.22, "gap_is_direct": false, "least_direct_gap_eV": 3.36, "density_g_per_cm3": 3.0, "volume_Å3_per_atom": 18.2, "magnetic_order": "none", "dimensions_of_bonding": 3, "is_polar": false, "nearest_neighbours_Å": {"Mg–S": 2.56, "Mg–Se": 2.63}, "neighbours": {"Mg1": "4 Se at 2.63 Å and 2 S at 2.68 Å [MgSe₄S₂ octahedron]", "Mg2": "6 S (2 at 2.59 and 4 at 2.63 Å) [MgS₆ octahedron]", "Mg3": "5 S (1 at 2.56 and 4 at 2.63 Å) and 1 Se at 2.72 Å [MgS₅Se octahedron]", "Se": "6 Mg (4 at 2.63 and 2 at 2.72 Å)", "S1": "6 Mg (1 at 2.59, 4 at 2.63 and 1 at 2.68 Å)", "S2": "6 Mg (1 at 2.56, 1 at 2.59 and 4 at 2.63 Å)"}, "shortest_distances_of_other_pairs_Å": {"Mg–Mg": 3.66}, "lowest_mixture_of_other_formulas": [{"formula": "MgS", "space_group": "Fm-3m", "share_of_atoms": 0.8, "formation_energy_eV_per_atom": -1.677, "structure_is_from": "the Materials Project"}, {"formula": "MgSe", "space_group": "P6_3mc", "share_of_atoms": 0.2, "formation_energy_eV_per_atom": -1.473, "structure_is_from": "the Materials Project"}], "energy_above_that_mixture_meV_per_atom": 13}, "notes_on_the_results": {"notes": ["Through its 4 Se and 2 S, Mg1 shares edges with 12 Mg, and corners with 6 Mg (Mg–S/Se–Mg 180°). Through its 6 S, Mg2 shares edges with 12 Mg, and corners with 6 Mg (Mg–S–Mg 179 to 180°). Through its 1 Se and 5 S, Mg3 shares edges with 12 Mg, and corners with 6 Mg (Mg–S/Se–Mg 178 to 180°).", "The MgSe in the mixture lies 11 meV per atom below a measured form, which is in space group Fm-3m (COD 9008673).", "The relaxed crystal is itself among the listed phases, one from Alexandria.", "No moments survive from a start with parallel spins.", "The band gap is indirect, from Γ to the zone-boundary point k = (0.5, 0.5, 0). The least direct gap lies at a point near k = (0, 0, 0.75). Here k is in the reciprocal axes of the conventional cell."]}, "run_times": {"relaxation_and_ground_state": ["The learned potential PET-MAD, first guess at the structure, which DFT may not use (10 atoms): 13 s on 4 vCPUs (AMD EPYC).", "r²SCAN single point, 2 runs (10 atoms): 5 s (49 k-points, spin-polarised) and 6 s (200 k-points) on 4 vCPUs (Intel Xeon).", "r²SCAN relaxation (10 atoms, 49 k-points, 4 steps): 7 s on 4 vCPUs (Intel Xeon 6975P-C).", "r²SCAN single point with band energies, 4 runs (10 atoms, 49 k-points): from 3 s (bands at 20 k-points) to 8 s (bands at 48 k-points) on 4 vCPUs, summing to 22 s.", "Together these used 3.5 vCPU-minutes."]}}